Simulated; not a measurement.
{"formula": "LaSmCr2O8", "space_group": "I-4m2", "property": "magnetic ordering temperature, exchange couplings and magnons", "method": {"name": "r²SCAN+U (U = 1 eV on Cr) fit to collinear orders' energies, with a classical Monte Carlo", "program": "Our DFT code and UppASD 6.0.2", "known_error": "On oxides and fluorides with a U it was mostly too low, and came within a quarter of the measured ordering temperature for 7 of 9 in our first test but only 1 of 11 in a second, where it gave 0.1 to 2 times the measured one, and it was far too high for a ferromagnetic iodide."}, "notes": ["The couplings are from the energies of collinear orders, with the relaxed crystal held. 15 runs were made, in cells of up to 24 atoms. The k-meshes have 48 to 125 points.", "The Curie–Weiss temperature is much rougher than an ordering temperature, and can have the wrong sign where couplings compete.", "A coupling's neighbours are the number of such pairs that an atom of its first site has, on average.", "With the same couplings, quantum spins S would have mean-field and Curie–Weiss temperatures (S + 1)/S times as large as these classical ones.", "With a U the couplings and magnons may still be too strong. Classical spins order too low, which can hide that in the temperature.", "An element's sites are numbered as they come in the structure.", "The remaining notes are on the crystal's structure and ground state.", "Sm is calculated as trivalent, with its 4f electrons held in the core, so their moment and levels are left out. Its PAW file is pslibrary's, regenerated with an added f projector that was set by agreement with VASP.", "r²SCAN+U can choose the wrong magnetic order, or give one to a crystal that really has none."], "values": {"curie_temperature_without_4f_moments_K": 24, "mean_field_temperature_without_4f_moments_K": 34, "curie_weiss_temperature_without_4f_moments_K": -42, "model_keeps_the_order": true, "magnon_bandwidth_meV": 18, "mean_spins_with_what_they_induce_μB": {"Cr1": 1.0, "Cr2": 1.0}, "chief_couplings": [{"pair": "Cr1–Cr2", "distance_Å": 4.0, "neighbours": 4, "spins": "opposed", "J_meV": -1.86}, {"pair": "Cr1–Cr2", "distance_Å": 6.06, "neighbours": 4, "spins": "opposed", "J_meV": -0.59}, {"pair": "Cr1–Cr1", "distance_Å": 6.1, "neighbours": 8, "spins": "parallel", "J_meV": -0.13}, {"pair": "Cr1–Cr1", "distance_Å": 7.34, "neighbours": 4, "spins": "parallel", "J_meV": -0.07}, {"pair": "Cr2–Cr2", "distance_Å": 6.1, "neighbours": 8, "spins": "parallel", "J_meV": -0.05}, {"pair": "Cr2–Cr2", "distance_Å": 7.34, "neighbours": 4, "spins": "parallel", "J_meV": -0.08}]}, "structure": {"cell": {"a": 7.335, "c": 6.425}, "sites": [["La", "2a", 0, 0, 0], ["Sm", "2c", 0, 0.5, 0.25], ["Cr", "2b", 0, 0, 0.5], ["Cr", "2d", 0, 0.5, 0.75], ["O", "8i", 0.1792, 0, 0.6676], ["O", "8i", 0.3259, 0, 0.0762]], "relaxed_in": "r²SCAN+U (U = 1 eV on Cr)", "starting_structure": "a calculated one from the Alexandria database"}, "ground_state": {"method": "r²SCAN+U", "program": "our DFT code", "energy_above_hull_meV_per_atom": 10, "magnetic_order_without_4f_moments": "ferrimagnetic"}, "notes_on_the_results": {"notes": ["They are fitted to E = −Σ J e·e over pairs of unit vectors, so a positive J favours parallel spins. There are 8 couplings, out to 7.3 Å, which take in those of longer bonds. Of the couplings, 2 are too small to tell from none, and taken as none. The fit misses the energies by 0.06 meV per spin, where those energies span 9.9 meV per spin. The 4f spins of Sm are left out, since those electrons are held in the core. So these results are for the other spins alone. In the real crystal the 4f spins couple to those, which can change the order, its temperature and its magnons, most where the other spins' own couplings are weak.", "All of one atom's couplings add up to: Cr1 +8.52, Cr2 +9.15 meV. In such a sum each counts as positive where it favours this order. In the model, parallel spins lie 9.8 meV per spin above this order, with the structure held.", "In the model this order is stable against every small turn, so no spiral, canting or other order lies lower.", "The magnons are from linear spin-wave theory without anisotropy, and long waves travel at 7.8 km/s.", "The remaining notes are on the crystal's structure and ground state.", "Its opposed Cr moments are equal, as in an antiferromagnet, and it counts as ferrimagnetic only because no symmetry relates their sites.", "In our tests on oxides of tetravalent or pentavalent Cr, so narrow a gap in r²SCAN with a U was typically a quarter of HSE06's. So it may be several times too narrow, though the only one that we could set against measurement was too wide."]}, "run_times": {"this_property": ["Our DFT code, r²SCAN+U single point, 9 runs (spin-polarised): from 27 s (12 atoms, 5×5×5 k-mesh) to 1.8 min (24 atoms, 48 k-points) on 4 vCPUs, summing to 13 min.", "Our DFT code, r²SCAN+U single point, 6 runs (24 atoms, spin-polarised): from 24 s to 60 s (both of those: 63 k-points) on 16 vCPUs (AMD EPYC), summing to 4.5 min.", "UppASD, classical Heisenberg Monte Carlo temperature scan with the model's ground state and spin waves (2 spins and 20 couplings per cell, supercells of some thousands of spins): 29 s on 16 vCPUs (AMD EPYC).", "Together these used 2.2 vCPU-hours."]}}